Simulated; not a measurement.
{"formula": "Tl3Pb2NpSe6", "space_group": "C2/m", "property": "orbital make-up of the electronic states", "method": {"name": "r²SCAN+rVV10, with Löwdin's projections of the states", "program": "our DFT code", "known_error": "In our tests on 61 crystals, our DFT code and VASP agreed within 0.05 eV on a centre and 1 point on a share nine times in ten, but another choice of orbitals often changes a share by 10 to 60% of itself, and typically moves a centre by 0.1 eV, or by 0.3 for an early metal's d and 0.7 for a metal's p."}, "notes": ["Our DFT code projects the states on free atoms' orbitals, made orthogonal by Löwdin's method, and our own script averages over energy, so counts and shares are approximate.", "A shell's centre is the mean energy of the middle 80% of its filled states, over all its element's atoms, and its marks are the means around their 10% and 90% points. Its count includes its share of the bonds, so a formally empty shell has one too.", "Energies are from the valence-band top, and states are counted down to −12 eV, or −17 for Tl 6s, Tl 6p, Pb 6s, Pb 6p, Np 6d and Se 4p. A shell may have gaps between its marks, so its centre is a mean and needn't be a level. Weight in a distant band can pull a mark far out, and the centre too.", "In reality the 5f states of Np are much changed by spin–orbit coupling and by correlation, which are left out, so their figures are only a rough guide.", "The shares of the highest filled and the lowest empty state are means over any states that are degenerate with them. Those within 0.3 eV can differ, since a flatter band nearby can outweigh that state.", "The rest of the states lies in shells that aren't named, such as most elements' outer s, or in no orbital, as between the atoms. Most metals' empty p shells aren't projected on, so their neighbours' counts and shares take in part of that weight.", "The d shell of Np is wide enough to take in part of the neighbours' states, so its weight in the filled states can be too high.", "These states are calculated without spin–orbit coupling, which would split Pb 6p, Se 4p and Tl 6p.", "The remaining notes are on the crystal's structure and ground state.", "A partly filled 5f shell has several states in r²SCAN, and a calculation can end in one that is up to 0.1 eV per atom above the lowest, with another gap and another ranking of the magnetic orders.", "The ground state's moments on neptunium are the spins alone, without the orbital moments that spin–orbit coupling brings. The real moments on neptunium, and their order, may be quite different, or they may vanish.", "r²SCAN puts the filled 5f levels of neptunium too high and the empty ones too low, so the real gap may be much wider than r²SCAN's.", "r²SCAN+rVV10 can choose the wrong magnetic order, or give one to a crystal that really has none."], "caution": "The crystal's structure or ground state is in some doubt; see the notes after the results.", "structure": {"cell": {"a": 7.51, "b": 12.854, "c": 7.798, "beta": 108.42}, "sites": [["Tl", "2a", 0, 0, 0], ["Tl", "4g", 0, 0.3269, 0], ["Pb", "4h", 0, 0.1638, 0.5], ["Np", "2d", 0, 0.5, 0.5], ["Se", "4i", 0.2714, 0, 0.7259], ["Se", "8j", 0.2221, 0.3472, 0.7118]], "relaxed_in": "r²SCAN+rVV10", "starting_structure": "a calculated one from the Alexandria database"}, "values": {"filled_shells": {"Tl 6s": {"electrons_per_atom": 1.9, "centre_eV": -4.27, "lower_mark_eV": -5.5, "upper_mark_eV": -0.6}, "Tl 6p": {"electrons_per_atom": 1.0, "centre_eV": null, "lower_mark_eV": null, "upper_mark_eV": -1.0}, "Pb 6s": {"electrons_per_atom": 1.9, "centre_eV": -6.88, "lower_mark_eV": -8.9, "upper_mark_eV": -0.9}, "Pb 6p": {"electrons_per_atom": 1.6, "centre_eV": null, "lower_mark_eV": null, "upper_mark_eV": -1.3}, "Np 6d": {"electrons_per_atom": 2.5, "centre_eV": null, "lower_mark_eV": null, "upper_mark_eV": -0.6}, "Np 5f": {"electrons_per_atom": 3.9, "centre_eV": -0.95, "lower_mark_eV": -1.8, "upper_mark_eV": -0.2}, "Se 4p": {"electrons_per_atom": 4.4, "centre_eV": -1.91, "lower_mark_eV": -4.3, "upper_mark_eV": -0.5}}, "shares_within_0.3_eV_of_the_valence_band_top_percent": {"Se 4p": 50, "Np 5f": 24, "Tl 6s": 10, "Pb 6s": 6, "Np 6d": 4, "Tl 6p": 2, "Pb 6p": 1, "the rest": 2}, "shares_within_0.3_eV_of_the_conduction_band_bottom_percent": {"Np 5f": 48, "Se 4p": 40, "Tl 6p": 4, "Tl 6s": 3, "Pb 6p": 1, "Pb 6s": 1, "Np 6d": 1, "the rest": 3}, "shares_of_the_highest_filled_state_percent": {"Se 4p": 47, "Np 5f": 37, "Tl 6s": 10, "Pb 6s": 3, "Tl 6p": 1, "the rest": 2}, "shares_of_the_lowest_empty_state_percent": {"Np 5f": 50, "Se 4p": 37, "Tl 6p": 5, "Tl 6s": 3, "Pb 6p": 2, "the rest": 3}}, "ground_state": {"method": "r²SCAN+rVV10", "program": "our DFT code", "energy_above_hull_meV_per_atom": 21, "magnetic_order": "antiferromagnetic"}, "notes_on_the_results": {"notes": ["Part of Tl 6p lies far down, among the s bands, which pull its lower mark down to −12.3 eV, and can pull its centre too, which comes out at −3.99 eV, so neither is given as a value.", "Part of Pb 6p lies far down, among the s bands, which pull its lower mark down to −11.4 eV, and can pull its centre too, which comes out at −3.41 eV, so neither is given as a value.", "Part of Np 6d lies far down, among the s bands, which pull its lower mark down to −12.3 eV, and can pull its centre too, which comes out at −3.82 eV, so neither is given as a value.", "The remaining notes are on the crystal's structure and ground state.", "In its magnetic order, a distortion shifts atoms by up to 0.02 Å, which is averaged out in the structure that is given.", "The ground state's band edges weren't searched for again with spin–orbit coupling, so its gap with that may be too wide."]}, "run_times": {"this_property": ["Our DFT code, r²SCAN+rVV10 single point with density of states (24 atoms, 48 k-points, 320-point k-mesh for the density of states, spin-polarised): 12 min on 16 vCPUs (Intel Xeon)."]}}